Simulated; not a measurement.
{"formula": "Ag4TeO5", "space_group": "I4/m", "property": "spin–orbit splittings at the band edges", "method": {"name": "r²SCAN with spin–orbit coupling", "program": "dft", "known_error": "In our tests on 11 semiconductors with no atom heavier than tellurium, r²SCAN's split-off energies were typically 5% under the measured ones (in Carrier and Wei, arXiv:cond-mat/0403409), while its gaps are usually too narrow, and its spin splittings have had only one test against measurement (Sakano et al., arXiv:1205.3005)."}, "notes": ["The bands, and so the gap, were made self-consistent with spin–orbit coupling, with no atom moved.", "The crystal has an inversion, which with time reversal keeps every level twofold, so no band's spins are split.", "Coordinates of k are in the reciprocal axes of the conventional cell.", "The remaining notes are on the crystal's structure and ground state.", "r²SCAN puts Cu's and Ag's filled d levels too high, so such a compound's gap is typically 0.8 to 1.5 eV too narrow, and can close."], "values": {"r²SCAN_gap_without_the_coupling_eV": 0.12, "r²SCAN_gap_with_the_coupling_eV": 0.11, "valence_top_at": "zone-boundary point k = (1, 0, 0)", "conduction_bottom_at": "Γ", "valence_spin_splitting_meV": 0, "valence_spin_splitting_coefficient_α_eV_Å": 0, "conduction_spin_splitting_meV": 0, "conduction_spin_splitting_coefficient_α_eV_Å": 0}, "structure": {"cell": {"a": 8.395, "c": 3.902}, "sites": [["Ag", "8h", 0.1421, 0.3822, 0], ["Te", "2a", 0, 0, 0], ["O", "2b", 0, 0, 0.5], ["O", "8h", 0.0848, 0.7866, 0]], "relaxed_in": "r²SCAN", "starting_structure": "a calculated one from the Alexandria database"}, "ground_state": {"method": "r²SCAN", "program": "dft", "energy_above_hull_meV_per_atom": 18, "magnetic_order": "none"}, "notes_on_the_results": {"notes": ["Without the coupling, neither edge is a threefold level that lies clear of the other bands, so no split-off energy is given.", "The remaining notes are on the crystal's structure and ground state.", "The crystal's relaxation began in space group I4 with 10 atoms in the primitive cell, and ended within 0.03 Å of the higher symmetry of space group I4/m.", "Another structure of this formula, one from the Materials Project in space group C2/c, lies 8 meV per atom below the crystal."]}, "run_times": {"this_property": ["r²SCAN+SOC single point with band energies (10 atoms, 160 k-points, with a search for the band edges over many further k-points): 15 s on 16 vCPUs (AMD EPYC)."]}}